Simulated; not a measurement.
{"series": "Loss of a proton from M(III) with 1 × glycinate, at a net charge of 0", "what_changes": "the element M", "about": "These values are gathered from the members' own records, and the series may have further members that aren't given here. A pair of members is compared in the methods that have both. The methods disagree on it if two put it in opposite orders, each by more than any stated margin, and it's otherwise too close to tell if one is within that margin. Signs are counted likewise. A percentage is null where the mean size is within the margin. Agreement between methods doesn't show that they're right.", "quantities": [{"quantity": "pKa, with 12 outer waters", "methods_and_checks": ["Single points in def2-TZVPD and SMD water, with any CCSD(T) in a local approximation (DLPNO) and near its basis limit, on B3LYP-D4's structures and vibrations of the lowest forms that a learned potential proposed, at 25 °C. Any CCSD(T) has ωB97M-V's outer waters. All methods share their arrangements, which scatter by about 6 kJ/mol a solute, so small differences between members may be chance. Against 183 pKa values of complexes and oxoacids that were measured, or follow from measured constants, ωB97M-V's values with 12 outer waters were 1.6 powers of ten off on average (26% of their mean size), with a mean error of −0.3. The other methods' average misses were: PBE0-D3(BJ) 2.2, r²SCAN-D4 2.6, CCSD(T) 2.1 (on 81). Between like-charged cases that differ only in the ion or the ligand, the 1548 changes were off by 55% of their measured mean size, and 90% of the 1221 of a power of ten or more had the right sign. Within one oxidation state, the 563 changes were off by 80% of their measured mean size, and 85% of the 362 of a power of ten or more had the right sign. The check of ωB97M-V, whose marks were 2 powers of ten, 50% and 85%, was missed. "], "members": [{"member": "B", "note": "[B(C₂H₄NO₂)(OH)₂] + H₂O ⇌ [B(C₂H₄NO₂)(OH)₃]⁻ + H⁺.", "ωB97M-V": 7.2, "PBE0-D3(BJ)": 6.9, "r²SCAN-D4": 5.4, "CCSD(T)": 8.0}, {"member": "Sb", "note": "[Sb(C₂H₄NO₂)(OH)₂(H₂O)] ⇌ [Sb(C₂H₄NO₂)(OH)₃]⁻ + H⁺. Its record lists a doubt.", "ωB97M-V": 7.9, "PBE0-D3(BJ)": 6.2, "r²SCAN-D4": 5.9, "CCSD(T)": 7.4}], "agreement": {"margin": 0.5, "all methods": {"on_each_member's_sign": {"agree": 2, "disagree": 0}, "on_each_pair's_order": {"agree": 0, "disagree": 1}}, "PBE0-D3(BJ) against ωB97M-V": {"on_each_member's_sign": {"agree": 2, "disagree": 0}, "on_each_pair's_order": {"agree": 0, "disagree": 1}, "mean_difference": -1.0, "mean_absolute_difference_as_percent_of_the_mean_size": 13.2, "mean_absolute_difference_in_changes_between_members_as_percent_of_their_mean_size": 200.0}, "r²SCAN-D4 against ωB97M-V": {"on_each_member's_sign": {"agree": 2, "disagree": 0}, "on_each_pair's_order": {"agree": 0, "disagree": 0, "too_close_to_tell": 1}, "mean_difference": -1.9, "mean_absolute_difference_as_percent_of_the_mean_size": 25.2, "mean_absolute_difference_in_changes_between_members_as_percent_of_their_mean_size": 28.6}, "CCSD(T) against ωB97M-V": {"on_each_member's_sign": {"agree": 2, "disagree": 0}, "on_each_pair's_order": {"agree": 0, "disagree": 1}, "mean_difference": 0.15, "mean_absolute_difference_as_percent_of_the_mean_size": 8.6, "mean_absolute_difference_in_changes_between_members_as_percent_of_their_mean_size": 185.7}}}, {"quantity": "pKa, with no outer waters", "methods_and_checks": ["Single points in def2-TZVPD and SMD water, with any CCSD(T) in a local approximation (DLPNO) and near its basis limit, on B3LYP-D4's structures and vibrations of the lowest forms that a learned potential proposed, at 25 °C. Each species' form was chosen by ωB97M-V, allowing for outer waters, and so needn't be its lowest without them, or in another method. Against 184 pKa values of complexes and oxoacids that were measured, or follow from measured constants, ωB97M-V's values with no outer waters were 3.7 powers of ten off on average (61% of their mean size), with a mean error of −1.6. The other methods' average misses were: PBE0-D3(BJ) 3.7, r²SCAN-D4 3.6, LC-ωPBE-D3(BJ) 3.8, CCSD(T) 4.3 (on 98). Between like-charged cases that differ only in the ion or the ligand, the 1583 changes were off by 91% of their measured mean size, and 87% of the 1256 of a power of ten or more had the right sign. Within one oxidation state, the 564 changes were off by 118% of their measured mean size, and 85% of the 363 of a power of ten or more had the right sign. The check of ωB97M-V, whose marks were 2 powers of ten, 50% and 85%, was missed. "], "members": [{"member": "B", "note": "[B(C₂H₄NO₂)(OH)₂] + H₂O ⇌ [B(C₂H₄NO₂)(OH)₃]⁻ + H⁺.", "ωB97M-V": 10.8, "PBE0-D3(BJ)": 13.2, "r²SCAN-D4": 11.4, "LC-ωPBE-D3(BJ)": 14.2, "CCSD(T)": 13.3}, {"member": "As", "note": "[As(C₂H₄NO₂)(OH)₂] + H₂O ⇌ [As(C₂H₄NO₂)(OH)₃]⁻ + H⁺.", "ωB97M-V": 7.6, "PBE0-D3(BJ)": 10.1, "r²SCAN-D4": 8.6, "LC-ωPBE-D3(BJ)": 10.5, "CCSD(T)": 10.5}, {"member": "Sb", "note": "[Sb(C₂H₄NO₂)(OH)₂(H₂O)] ⇌ [Sb(C₂H₄NO₂)(OH)₃]⁻ + H⁺. Its record lists a doubt.", "ωB97M-V": 8.2, "PBE0-D3(BJ)": 10.3, "r²SCAN-D4": 8.9, "LC-ωPBE-D3(BJ)": 10.7, "CCSD(T)": 9.4}], "agreement": {"margin": 0.5, "all methods": {"on_each_member's_sign": {"agree": 3, "disagree": 0}, "on_each_pair's_order": {"agree": 2, "disagree": 1}}, "PBE0-D3(BJ) against ωB97M-V": {"on_each_member's_sign": {"agree": 3, "disagree": 0}, "on_each_pair's_order": {"agree": 2, "disagree": 0, "too_close_to_tell": 1}, "mean_difference": 2.33, "mean_absolute_difference_as_percent_of_the_mean_size": 26.3, "mean_absolute_difference_in_changes_between_members_as_percent_of_their_mean_size": 12.5}, "r²SCAN-D4 against ωB97M-V": {"on_each_member's_sign": {"agree": 3, "disagree": 0}, "on_each_pair's_order": {"agree": 2, "disagree": 0, "too_close_to_tell": 1}, "mean_difference": 0.767, "mean_absolute_difference_as_percent_of_the_mean_size": 8.6, "mean_absolute_difference_in_changes_between_members_as_percent_of_their_mean_size": 12.5}, "LC-ωPBE-D3(BJ) against ωB97M-V": {"on_each_member's_sign": {"agree": 3, "disagree": 0}, "on_each_pair's_order": {"agree": 2, "disagree": 0, "too_close_to_tell": 1}, "mean_difference": 2.93, "mean_absolute_difference_as_percent_of_the_mean_size": 33.1, "mean_absolute_difference_in_changes_between_members_as_percent_of_their_mean_size": 28.1}, "CCSD(T) against ωB97M-V": {"on_each_member's_sign": {"agree": 3, "disagree": 0}, "on_each_pair's_order": {"agree": 2, "disagree": 1}, "mean_difference": 2.2, "mean_absolute_difference_as_percent_of_the_mean_size": 24.8, "mean_absolute_difference_in_changes_between_members_as_percent_of_their_mean_size": 53.1}}}]}